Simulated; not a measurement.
{"subject": "A step of wet etching: the Si–N bond of Si(OH)₃–NHSi(OH)₃, attacked in water by HF₂⁻ with NH₄⁺, with 3 further water molecules", "context": "The cluster is a free molecule that stands for one site of silicon nitride, with no lattice to hold it. The etchant is met in buffered HF. Clusters and etchants are crossed systematically, so this needn't be a workable etch, and one step's rate isn't a film's etch rate.", "cluster_smiles": "O[Si](O)(O)[NH:2][Si:1](O)(O)O", "etchant_smiles": "[F-:3].F.[NH4+]", "numbered_atoms": "1 is the centre, 2 leaves it, and 3 or an atom like it attacks. Protons on N, O, S and halogens are free to move, so the names are of the starting forms.", "total_charge": 0, "method": {"search": "A learned potential (OrbMol-v2), with a correction for the solvent that we fitted to DFT, searched at random for the complexes, intermediates and saddles, with protons passing directly or by way of the other molecules. It kept only paths on which the named etchant breaks the named bond, though a water may bind the centre too, and which leave the cluster's other bonds whole. So an attack by another of the molecules, on another bond or on a capping group may be faster. Most of that search ran on a quicker network that we taught to copy the potential, which then refined the lowest. All structures are closed shells, so no path by way of radicals, or of the solid's own electrons and holes, was searched.", "structures_and_vibrations": "B3LYP-D4 in PySCF, in a C-PCM continuum of water with SMD's radii (but at least 2 Å for metals), then converged the lowest candidates, followed each saddle downhill to both its ends by relaxations in short steps, and gave the vibrations, by differences of its forces. Its basis is def2-SVP on H to F, and def2-TZVP on heavier atoms without the main groups' f functions, with diffuse functions on N, chalcogens and halogens. Every structure, vibration and energy here is from DFT or beyond. ", "energies": "Final energies are single points by PySCF, in the def2-TZVPD basis with density fitting, in SMD's continuum of water at 25 °C, with SMD18's radii for Br and I and at least 2 Å for each metal. Elements past Kr have def2's scalar-relativistic core potentials, and there is no other relativity, no spin–orbit coupling and no counterpoise correction. The second continuum is C-PCM, with 1.2 times the van der Waals radii (1.32 Å for H, and at least 2.4 Å for metals) and no surface tensions. The values in a vacuum are on the same structures. There most ions with two or more negative charges don't bind their last electrons, which only the basis holds in. CCSD(T) is a composite estimate of its basis limit in a vacuum, with ωB97M-V's solvation energy added: Hartree–Fock in quadruple zeta, MP2's correlation extrapolated from triple and quadruple zeta (both by PySCF), and Psi4's DLPNO-CCSD(T) less its local MP2 in triple zeta, with its normal cut-offs, but for a tight one on pairs and looser ones on triples. The bases are jun-cc-pV(n+d)Z for H, B to F and Al to Cl, cc-pwCVnZ for the d block, and aug-cc-pwCVnZ less its highest diffuse shell for the heavier p block, with core potentials from Cu on. The d block's outer cores and the heavier p block's d shells are correlated, and other cores are frozen. On 14 small reactions of ours, the local approximation was 0.014 eV (0.6% of their mean size) from canonical CCSD(T) on average, and at most 0.04 eV (3%), and bound every complex a little too weakly.", "charges_and_bond_orders": "Charges, Wiberg's bond orders (both in intrinsic atomic orbitals) and frontier levels are ωB97M-V's in SMD. Atoms are numbered by their lines in that point's own structure, and angles are in degrees.", "free_energies": "A free energy adds to each method's energy the zero-point and thermal terms of a rigid rotor and harmonic oscillator, with Grimme's free-rotor entropy for soft modes, at 1 mol/L. Each state is the lowest arrangement that was found for it, with no symmetry number or entropy of conformers, so values are for one bond. Changes of conformer and of hydrogen bonds, the moves of protons away from an intermediate's centre or within the reactants' and products' complexes, and a metal's uptake of water are all taken to be fast.", "barriers_and_rates": "The barrier is the largest rise in free energy along the path, from the separate reactants, their complex, or any intermediate that is reached before that rise's top. B3LYP-D4, with estimated thermal terms, judges which minima off the path are so reached. But where such a minimum seemed deep enough to raise the barrier, and its way in lay within about 30 kJ/mol of that top, ωB97M-V at 25 °C settles it for all methods. Every method's barrier is along the path that is lowest by ωB97M-V, which needn't be its own lowest. Rates are Eyring's, with no tunnelling or recrossing. The continuum is that of pure water at 25 °C at every temperature, which is a rough stand-in for a hot or concentrated bath, and its own entropy is counted in the energy. Bringing molecules together costs a gas's entropy here, so a barrier from the separate reactants probably grows too fast with temperature, by roughly 15 kJ/mol in 100 K, and these rates give no reliable activation energy."}, "known_errors": "These calculations missed their check against measurements, in every method. On 31 measured rates of molecules in water, ωB97M-V's barriers are 13 kJ/mol (17%) off on average, which is over a hundredfold in rate. It orders 49 of 53 clearly different pairs of molecules' rates rightly, but its differences are about as far off as the measured ones are large. Against 19 etch rates of Si, Ge and their compounds, each taken as one site's barrier, it's 27 kJ/mol (30%) off, and orders only 16 of 21 clear pairs rightly, so it doesn't predict selectivities. Its 22 activation energies are 30 kJ/mol (51%) too low on average. No molecule tested an oxidation, fluoride's attack on Si, or any bond of Si or Ge but Si–O, and nothing tested HfO₂, ZrO₂, a low-k film or any III–V compound but AlN. For Si–N bonds, ωB97M-V's barriers are 38 kJ/mol (40%) too low on average against six etch rates of silicon nitride, and they wrongly make it faster than silica in dilute HF. In our own tests, three new searches in place of the one, with an earlier and less thorough way of following them up, moved 102 barriers by 4 kJ/mol (6%) on average, 13 of them by over 10, and by at most 26. Converging and vibrating the structures again in a triple-zeta basis on every atom moved 21 smaller cases' barriers by 1.2 kJ/mol (1.4%) on average, and by at most 4. The forces leave out the grid's response. Adding it, on a finer grid, moved 34 structures' free energies by 0.3 kJ/mol on average (0.4% of a typical barrier), and by at most 3.", "separate_reactants": {"about": "The zero of every level is the cluster alone at 1 mol/L, and the etchant together with its waters at 1 mol/L, each in the continuum. That leaves out the coming together of HF₂⁻ and NH₄⁺ from a dilute bath, whose free energy is +11 kJ/mol by ωB97M-V at 1 mol/L, from three waters round each.", "cluster": {"centre": "Si6", "centre's_charge": 1.92, "centre's_neighbours": [{"atoms": "Si6–N5", "group": "NH(Si), which leaves", "length_ang": 1.708, "bond_order": 0.77, "charge": -1.23, "hydrogen_bonds_accepted": 0}, {"atoms": "Si6–O7", "group": "OH", "length_ang": 1.647, "bond_order": 0.72, "charge": -0.89, "hydrogen_bonds_accepted": 1, "angle_from_the_leaving_atom": 103}, {"atoms": "Si6–O8", "group": "OH", "length_ang": 1.639, "bond_order": 0.75, "charge": -0.91, "hydrogen_bonds_accepted": 0, "angle_from_the_leaving_atom": 115}, {"atoms": "Si6–O9", "group": "OH", "length_ang": 1.639, "bond_order": 0.75, "charge": -0.91, "hydrogen_bonds_accepted": 0, "angle_from_the_leaving_atom": 114}], "highest_filled_eV": -10.229, "lowest_empty_eV": 0.48, "imaginary_modes_counted_as_real_per_cm": ["21i"]}, "etchant_with_its_waters": {"molecules": "HF₂⁻ + NH₄⁺ + 3 H₂O", "highest_filled_eV": -11.541}}, "mechanism": "associative: the centre takes a new group, and the bond breaks afterwards", "lowest_path_found": [{"point": "the reactants' complex", "molecules": "Si₂H₇NO₆ + HF₂⁻ + NH₄⁺ + 3 H₂O", "free_energy_at_25_C_kJ_per_mol": {"ωB97M-V": 5.5, "PBE0-D3(BJ)": -1.6, "r²SCAN-D4": -2.7, "LC-ωPBE-D3(BJ)": 6.8, "ωB97M-V in C-PCM": 1.3}, "energy_without_thermal_terms_by_ωB97M-V_kJ_per_mol": -65.1, "centre": "Si6", "centre's_charge": 1.91, "centre's_neighbours": [{"atoms": "Si6–N5", "group": "NH(Si), which leaves", "length_ang": 1.71, "bond_order": 0.76, "charge": -1.23, "hydrogen_bonds_accepted": 0}, {"atoms": "Si6–O7", "group": "OH", "length_ang": 1.634, "bond_order": 0.77, "charge": -0.94, "hydrogen_bonds_accepted": 0, "angle_from_the_leaving_atom": 114}, {"atoms": "Si6–O8", "group": "OH", "length_ang": 1.645, "bond_order": 0.74, "charge": -0.92, "hydrogen_bonds_accepted": 0, "angle_from_the_leaving_atom": 107}, {"atoms": "Si6–O9", "group": "OH", "length_ang": 1.641, "bond_order": 0.73, "charge": -0.91, "hydrogen_bonds_accepted": 1, "angle_from_the_leaving_atom": 110}]}, {"point": "saddle 1", "what": "Between the two ends of its descents, Si6–F10 forms.", "unstable_mode_per_cm": "164i", "that_mode_mostly_changes": ["Si6–F10"], "free_energy_at_25_C_kJ_per_mol": {"ωB97M-V": 48.7, "PBE0-D3(BJ)": 46.4, "r²SCAN-D4": 38.5, "LC-ωPBE-D3(BJ)": 50.3, "ωB97M-V in C-PCM": 57.5}, "energy_without_thermal_terms_by_ωB97M-V_kJ_per_mol": -33.9, "centre": "Si6", "centre's_charge": 1.87, "centre's_neighbours": [{"atoms": "Si6–N5", "group": "NH(Si), which leaves", "length_ang": 1.723, "bond_order": 0.74, "charge": -1.22, "hydrogen_bonds_accepted": 0}, {"atoms": "Si6–O7", "group": "OH", "length_ang": 1.668, "bond_order": 0.69, "charge": -0.9, "hydrogen_bonds_accepted": 1, "angle_from_the_leaving_atom": 117}, {"atoms": "Si6–O8", "group": "OH", "length_ang": 1.682, "bond_order": 0.65, "charge": -0.91, "hydrogen_bonds_accepted": 1, "angle_from_the_leaving_atom": 98}, {"atoms": "Si6–O9", "group": "OH", "length_ang": 1.653, "bond_order": 0.74, "charge": -0.91, "hydrogen_bonds_accepted": 0, "angle_from_the_leaving_atom": 120}, {"atoms": "Si6–F10", "group": "F", "length_ang": 2.239, "bond_order": 0.2, "charge": -0.67, "hydrogen_bonds_accepted": 1, "angle_from_the_leaving_atom": 83}]}, {"point": "intermediate 1", "what": "an adduct", "molecules": "Si₂H₇NO₆F⁻ + HF + NH₄⁺ + 3 H₂O", "free_energy_at_25_C_kJ_per_mol": {"ωB97M-V": 21.5, "PBE0-D3(BJ)": 24.5, "r²SCAN-D4": 16.8, "LC-ωPBE-D3(BJ)": 25.4, "ωB97M-V in C-PCM": 22.8}, "energy_without_thermal_terms_by_ωB97M-V_kJ_per_mol": -57.8, "centre": "Si6", "centre's_charge": 1.87, "centre's_neighbours": [{"atoms": "Si6–N5", "group": "NH(Si), which leaves", "length_ang": 1.737, "bond_order": 0.73, "charge": -1.22, "hydrogen_bonds_accepted": 0}, {"atoms": "Si6–O7", "group": "OH", "length_ang": 1.695, "bond_order": 0.67, "charge": -0.89, "hydrogen_bonds_accepted": 1, "angle_from_the_leaving_atom": 119}, {"atoms": "Si6–O8", "group": "OH", "length_ang": 1.69, "bond_order": 0.67, "charge": -0.89, "hydrogen_bonds_accepted": 1, "angle_from_the_leaving_atom": 120}, {"atoms": "Si6–O9", "group": "OH", "length_ang": 1.806, "bond_order": 0.47, "charge": -0.81, "hydrogen_bonds_accepted": 1, "angle_from_the_leaving_atom": 93}, {"atoms": "Si6–F10", "group": "F", "length_ang": 1.732, "bond_order": 0.49, "charge": -0.66, "hydrogen_bonds_accepted": 0, "angle_from_the_leaving_atom": 92}]}, {"point": "saddle 2", "what": "Between the two ends of its descents, H31 moves from O14 to N5.", "unstable_mode_per_cm": "816i", "that_mode_mostly_changes": ["N5–H31", "O14–H31"], "free_energy_at_25_C_kJ_per_mol": {"ωB97M-V": 41.2, "PBE0-D3(BJ)": 33.8, "r²SCAN-D4": 22.0, "LC-ωPBE-D3(BJ)": 40.2, "ωB97M-V in C-PCM": 46.5}, "energy_without_thermal_terms_by_ωB97M-V_kJ_per_mol": -42.4, "centre": "Si6", "centre's_charge": 1.87, "centre's_neighbours": [{"atoms": "Si6–N5", "group": "NH(Si), which leaves", "length_ang": 1.812, "bond_order": 0.6, "charge": -1.12, "hydrogen_bonds_accepted": 1}, {"atoms": "Si6–O7", "group": "OH", "length_ang": 1.762, "bond_order": 0.54, "charge": -0.86, "hydrogen_bonds_accepted": 2, "angle_from_the_leaving_atom": 90}, {"atoms": "Si6–O8", "group": "OH", "length_ang": 1.675, "bond_order": 0.72, "charge": -0.91, "hydrogen_bonds_accepted": 0, "angle_from_the_leaving_atom": 121}, {"atoms": "Si6–O9", "group": "OH", "length_ang": 1.669, "bond_order": 0.73, "charge": -0.91, "hydrogen_bonds_accepted": 0, "angle_from_the_leaving_atom": 117}, {"atoms": "Si6–F10", "group": "F", "length_ang": 1.778, "bond_order": 0.45, "charge": -0.64, "hydrogen_bonds_accepted": 1, "angle_from_the_leaving_atom": 88}], "other_changing_bonds": [{"atoms": "N5–H31", "length_ang": 1.369, "bond_order": 0.36}, {"atoms": "O14–H31", "length_ang": 1.17, "bond_order": 0.47}]}, {"point": "intermediate 2", "what": "an adduct", "molecules": "Si₂H₈NO₆F + F⁻ + NH₄⁺ + 3 H₂O", "free_energy_at_25_C_kJ_per_mol": {"ωB97M-V": -8.2, "PBE0-D3(BJ)": -10.6, "r²SCAN-D4": -18.1, "LC-ωPBE-D3(BJ)": -6.5, "ωB97M-V in C-PCM": -7.5}, "energy_without_thermal_terms_by_ωB97M-V_kJ_per_mol": -102.8, "centre": "Si6", "centre's_charge": 1.91, "centre's_neighbours": [{"atoms": "Si6–N5", "group": "NH₂(Si), which leaves", "length_ang": 2.022, "bond_order": 0.39, "charge": -0.97, "hydrogen_bonds_accepted": 0}, {"atoms": "Si6–O7", "group": "OH", "length_ang": 1.674, "bond_order": 0.69, "charge": -0.88, "hydrogen_bonds_accepted": 1, "angle_from_the_leaving_atom": 85}, {"atoms": "Si6–O8", "group": "OH", "length_ang": 1.674, "bond_order": 0.69, "charge": -0.9, "hydrogen_bonds_accepted": 1, "angle_from_the_leaving_atom": 85}, {"atoms": "Si6–O9", "group": "OH", "length_ang": 1.661, "bond_order": 0.71, "charge": -0.92, "hydrogen_bonds_accepted": 1, "angle_from_the_leaving_atom": 91}, {"atoms": "Si6–F10", "group": "F", "length_ang": 1.691, "bond_order": 0.53, "charge": -0.64, "hydrogen_bonds_accepted": 0, "angle_from_the_leaving_atom": 176}]}, {"point": "saddle 3", "what": "Between the two ends of its descents, Si6–N5 breaks.", "unstable_mode_per_cm": "157i", "that_mode_mostly_changes": ["N5–Si6"], "free_energy_at_25_C_kJ_per_mol": {"ωB97M-V": -3.9, "PBE0-D3(BJ)": -1.9, "r²SCAN-D4": -13.4, "LC-ωPBE-D3(BJ)": 4.6, "ωB97M-V in C-PCM": -4.2}, "energy_without_thermal_terms_by_ωB97M-V_kJ_per_mol": -86.7, "centre": "Si6", "centre's_charge": 1.93, "centre's_neighbours": [{"atoms": "Si6–N5", "group": "NH₂(Si), which leaves", "length_ang": 2.401, "bond_order": 0.21, "charge": -1.0, "hydrogen_bonds_accepted": 0}, {"atoms": "Si6–O7", "group": "OH", "length_ang": 1.633, "bond_order": 0.76, "charge": -0.93, "hydrogen_bonds_accepted": 0, "angle_from_the_leaving_atom": 82}, {"atoms": "Si6–O8", "group": "OH", "length_ang": 1.638, "bond_order": 0.76, "charge": -0.92, "hydrogen_bonds_accepted": 0, "angle_from_the_leaving_atom": 86}, {"atoms": "Si6–O9", "group": "OH", "length_ang": 1.65, "bond_order": 0.73, "charge": -0.92, "hydrogen_bonds_accepted": 0, "angle_from_the_leaving_atom": 79}, {"atoms": "Si6–F11", "group": "F", "length_ang": 1.674, "bond_order": 0.54, "charge": -0.61, "hydrogen_bonds_accepted": 1, "angle_from_the_leaving_atom": 177}]}, {"point": "the products' complex", "molecules": "SiH₅NO₃ + SiH₃O₃F + F⁻ + NH₄⁺ + 3 H₂O", "free_energy_at_25_C_kJ_per_mol": {"ωB97M-V": -35.6, "PBE0-D3(BJ)": -44.2, "r²SCAN-D4": -51.8, "LC-ωPBE-D3(BJ)": -31.5, "ωB97M-V in C-PCM": -41.0}, "energy_without_thermal_terms_by_ωB97M-V_kJ_per_mol": -113.3, "centre": "Si6", "centre's_charge": 1.99, "centre's_neighbours": [{"atoms": "Si6–N5", "group": "NH₂(Si), which leaves", "length_ang": 3.744, "bond_order": 0, "charge": -1.02, "hydrogen_bonds_accepted": 1}, {"atoms": "Si6–O7", "group": "OH", "length_ang": 1.619, "bond_order": 0.79, "charge": -0.94, "hydrogen_bonds_accepted": 0}, {"atoms": "Si6–O8", "group": "OH", "length_ang": 1.63, "bond_order": 0.75, "charge": -0.93, "hydrogen_bonds_accepted": 1}, {"atoms": "Si6–O9", "group": "OH", "length_ang": 1.616, "bond_order": 0.8, "charge": -0.95, "hydrogen_bonds_accepted": 0}, {"atoms": "Si6–F11", "group": "F", "length_ang": 1.615, "bond_order": 0.61, "charge": -0.6, "hydrogen_bonds_accepted": 0}]}], "barrier": {"at_25_C_kJ_per_mol": {"ωB97M-V": 48.7, "PBE0-D3(BJ)": 48.0, "r²SCAN-D4": 41.2, "LC-ωPBE-D3(BJ)": 50.3, "ωB97M-V in C-PCM": 57.5}, "range_over_the_methods_kJ_per_mol": 16.3, "that_range_as_percent_of_ωB97M-V's_barrier": 33, "by_ωB97M-V_it_runs": "from the separate reactants to saddle 1", "its_parts_by_ωB97M-V_kJ_per_mol": {"energy_in_a_vacuum": -75.5, "the_continuum": 41.6, "zero_point_energy": 19.2, "thermal_enthalpy": -6.9, "minus_T_times_entropy": 70.3}, "the_same_rise_by_the_structures'_B3LYP-D4_kJ_per_mol": 46.6}, "rates": [{"celsius": 25, "barrier_by_ωB97M-V_kJ_per_mol": 48.7, "log10_of_the_rate_per_second_with_1_mol_per_L_of_etchant_with_its_parts_together": {"ωB97M-V": 4.3, "PBE0-D3(BJ)": 4.4, "r²SCAN-D4": 5.6, "LC-ωPBE-D3(BJ)": 4.0, "ωB97M-V in C-PCM": 2.7}}, {"celsius": 80, "barrier_by_ωB97M-V_kJ_per_mol": 61.6, "log10_of_the_rate_per_second_with_1_mol_per_L_of_etchant_with_its_parts_together": {"ωB97M-V": 3.8, "PBE0-D3(BJ)": 4.1, "r²SCAN-D4": 5.3, "LC-ωPBE-D3(BJ)": 3.5, "ωB97M-V in C-PCM": 2.5}}], "another_path": {"mechanism": "associative: the centre takes a new group, and the bond breaks afterwards", "points": ["the reactants' complex", {"point": "saddle 4", "what": "Between the two ends of its descents, Si6–F10 forms.", "unstable_mode_per_cm": "114i", "that_mode_mostly_changes": ["Si6–F10"], "free_energy_at_25_C_kJ_per_mol": {"ωB97M-V": 51.8, "PBE0-D3(BJ)": 47.1, "r²SCAN-D4": 35.6, "LC-ωPBE-D3(BJ)": 51.0, "ωB97M-V in C-PCM": 51.5}, "energy_without_thermal_terms_by_ωB97M-V_kJ_per_mol": -26.8, "centre": "Si6", "centre's_charge": 1.89, "centre's_neighbours": [{"atoms": "Si6–N5", "group": "NH₂(Si), which leaves", "length_ang": 1.853, "bond_order": 0.54, "charge": -0.97, "hydrogen_bonds_accepted": 0}, {"atoms": "Si6–O7", "group": "OH", "length_ang": 1.633, "bond_order": 0.77, "charge": -0.91, "hydrogen_bonds_accepted": 0, "angle_from_the_leaving_atom": 98}, {"atoms": "Si6–O8", "group": "OH", "length_ang": 1.623, "bond_order": 0.78, "charge": -0.91, "hydrogen_bonds_accepted": 1, "angle_from_the_leaving_atom": 98}, {"atoms": "Si6–O9", "group": "OH", "length_ang": 1.624, "bond_order": 0.78, "charge": -0.9, "hydrogen_bonds_accepted": 1, "angle_from_the_leaving_atom": 99}, {"atoms": "Si6–F10", "group": "F", "length_ang": 2.493, "bond_order": 0.14, "charge": -0.69, "hydrogen_bonds_accepted": 2, "angle_from_the_leaving_atom": 173}], "other_imaginary_modes_counted_as_real_per_cm": ["2i"]}, "intermediate 2", "saddle 3", "the products' complex"], "barrier_at_25_C_kJ_per_mol": {"ωB97M-V": 51.8, "PBE0-D3(BJ)": 48.7, "r²SCAN-D4": 38.3, "LC-ωPBE-D3(BJ)": 51.0, "ωB97M-V in C-PCM": 51.5}}, "net_reaction": {"about": "That bond's reaction with the neutral reagent, between separate molecules in the continuum with no explicit water, each at 1 mol/L but for water, which is pure. Against eight measured equilibria, ωB97M-V's net reactions are 28 kJ/mol (109%) too favourable for the four in which HF replaces a borate's OH, and 6 (47%) off on average for the rest. Against the NBS tables (Wagman et al., J. Phys. Chem. Ref. Data 11, Suppl. 2, 1982), ωB97M-V in SMD hydrates a lone HF 14 kJ/mol (43%) too weakly, and a water 4 kJ/mol (16%) too strongly, which by itself makes the side with HF too high.", "smiles": "F + O[Si](O)(O)N[Si](O)(O)O >> N[Si](O)(O)O + O[Si](O)(O)F", "free_energy_at_25_C_kJ_per_mol": {"ωB97M-V": -75.5, "PBE0-D3(BJ)": -70.1, "r²SCAN-D4": -78.8, "LC-ωPBE-D3(BJ)": -70.8, "CCSD(T)": -75.3, "ωB97M-V in C-PCM": -75.8}, "energy_without_thermal_terms_by_ωB97M-V_kJ_per_mol": -60.1}, "other_saddles_or_held_points": {"about": "These are the structures' own B3LYP-D4 energies, with no thermal terms, above the reactants' complex. None is on the paths above.", "list": [{"between": ["intermediate 1", "an adduct"], "is_a_saddle": true, "energy_kJ_per_mol": 41.8, "changing_bonds_ang": ["O–H 1.24", "O–H 1.18"]}, {"between": ["the reactants' complex", "an adduct"], "is_a_saddle": true, "energy_kJ_per_mol": 69.6, "changing_bonds_ang": ["Si–F 2.38", "F–H 1.11", "O–H 1.25"]}]}, "starts_in_the_search": 9928, "series": ["Si(OH)₃ bound to N, in which what changes is the group that leaves", "M(OH)₃–NHM(OH)₃, in which what changes is the element M", "Si(OH)₃–NHSi(OH)₃ with each etchant"], "structures_ang": {"the separate cluster": ["O -0.896 0.297 1.940", "Si 0.588 0.713 1.385", "O 0.859 2.322 1.573", "O 1.784 0.120 2.341", "N 0.717 0.187 -0.244", "Si -0.351 -0.601 -1.319", "O -1.670 -0.917 -0.385", "O -0.733 0.260 -2.660", "O 0.286 -1.947 -2.003", "H -1.456 -0.188 1.298", "H 0.291 2.936 1.086", "H 1.889 -0.842 2.390", "H 1.627 0.395 -0.664", "H -2.486 -1.257 -0.782", "H -1.093 1.152 -2.542", "H 0.642 -2.630 -1.414"], "the reactants' complex": ["O 0.524 2.749 -2.420", "Si 0.167 1.356 -1.627", "O -0.279 1.593 -0.068", "O -1.153 0.710 -2.355", "N 1.598 0.421 -1.744", "Si 2.066 -1.087 -1.086", "O 3.360 -1.018 -0.091", "O 2.507 -2.046 -2.348", "O 0.822 -1.721 -0.225", "F 3.363 0.876 1.790", "F 1.207 1.636 2.053", "N -0.051 -0.834 2.314", "O -2.748 -0.784 1.357", "O -2.831 1.859 0.836", "O -1.739 -1.606 -1.022", "H -0.185 3.392 -2.568", "H 0.371 1.666 0.680", "H -1.491 -0.128 -1.956", "H 2.267 0.799 -2.419", "H 3.373 -0.334 0.619", "H 2.975 -2.873 -2.157", "H -0.094 -1.778 -0.604", "H 2.369 1.243 1.917", "H 0.152 -1.374 3.160", "H -1.078 -0.799 2.147", "H 0.387 -1.279 1.481", "H 0.338 0.126 2.398", "H -3.546 -1.145 1.772", "H -2.924 0.183 1.201", "H -3.403 2.116 0.097", "H -1.916 1.836 0.460", "H -2.202 -2.359 -1.418", "H -2.208 -1.397 -0.172"], "saddle 1": ["O -2.479 -0.471 1.971", "Si -2.064 -0.407 0.386", "O -1.368 -1.888 0.093", "O -3.400 -0.200 -0.535", "N -0.900 0.789 0.051", "Si -0.589 1.721 -1.365", "O 0.615 1.185 -2.388", "O -1.929 1.237 -2.261", "O -0.827 3.357 -1.340", "F 1.220 2.365 -0.215", "F 2.786 -1.300 0.217", "N 0.949 -1.616 -1.697", "O 0.871 0.038 3.159", "O 2.465 0.871 1.253", "O 0.886 -2.330 1.821", "H -2.950 0.285 2.353", "H -1.927 -2.681 0.121", "H -3.191 0.313 -1.349", "H -0.220 0.924 0.797", "H 1.493 1.477 -2.095", "H -2.024 1.587 -3.157", "H -0.118 3.822 -0.870", "H 0.770 -0.866 2.758", "H 1.161 -2.326 -2.403", "H 1.735 -1.537 -0.999", "H 0.819 -0.691 -2.147", "H 0.084 -1.869 -1.189", "H 1.841 0.655 2.021", "H -0.020 0.422 3.153", "H 2.629 -0.054 0.766", "H 1.949 1.514 0.608", "H 0.102 -2.283 1.237", "H 1.633 -2.042 1.245"], "intermediate 1": ["O -0.029 2.072 -0.777", "Si -1.485 1.355 -0.516", "O -2.530 2.305 -1.375", "O -1.780 1.437 1.096", "N -1.596 -0.239 -1.117", "Si -0.835 -1.724 -0.637", "O -1.544 -2.633 0.606", "O 0.622 -2.192 -1.354", "O 0.190 -0.897 0.598", "F -1.721 -2.624 -1.822", "F 2.299 -1.661 1.349", "N 1.969 0.282 -1.831", "O 3.573 0.614 0.499", "O -2.881 -0.791 2.214", "O 1.641 2.517 1.324", "H 0.537 2.272 0.009", "H -3.460 2.038 -1.405", "H -2.223 0.663 1.529", "H -2.258 -0.351 -1.884", "H -2.197 -3.272 0.283", "H 0.497 -2.733 -2.146", "H -0.275 -0.599 1.393", "H 1.336 -1.346 0.993", "H 2.690 0.403 -1.084", "H 1.569 -0.678 -1.763", "H 1.215 0.973 -1.652", "H 2.380 0.432 -2.756", "H 2.981 1.309 0.858", "H 3.232 -0.218 0.891", "H -2.444 -1.534 1.733", "H -2.624 -0.904 3.142", "H 1.927 3.439 1.432", "H 1.224 2.286 2.170"], "saddle 2": ["O 1.109 -1.688 -1.883", "Si 0.482 -0.214 -1.607", "O 1.034 0.793 -2.761", "O -1.158 -0.291 -1.610", "N 0.938 0.367 -0.001", "Si 0.241 1.888 0.695", "O -1.372 1.182 0.605", "O -0.244 3.144 -0.301", "O 0.176 1.993 2.359", "F 1.886 2.562 0.711", "F 0.474 -3.418 -0.076", "N -2.110 -2.725 -0.313", "O -1.992 -1.019 2.012", "O 0.577 -1.573 1.596", "O 2.839 2.608 -1.890", "H 0.884 -2.421 -1.239", "H 1.722 1.464 -2.504", "H -1.528 0.271 -0.879", "H 1.960 0.437 0.038", "H -2.080 1.839 0.666", "H 0.443 3.804 -0.477", "H 0.970 2.373 2.760", "H 0.572 -2.397 0.983", "H -2.034 -1.975 -1.021", "H -2.331 -2.275 0.594", "H -1.165 -3.180 -0.236", "H -2.832 -3.402 -0.572", "H -2.395 -0.834 2.873", "H -1.851 -0.139 1.566", "H -0.362 -1.467 1.920", "H 0.734 -0.663 0.878", "H 2.657 2.659 -0.928", "H 3.755 2.297 -1.958"], "intermediate 2": ["O -1.520 2.108 1.467", "Si -1.734 1.244 0.112", "O -3.329 1.053 -0.136", "O -0.974 1.854 -1.186", "N -1.067 -0.409 0.296", "Si -1.206 -1.711 -1.244", "O -0.345 -2.741 -0.243", "O -2.860 -1.516 -1.079", "O -0.371 -0.671 -2.234", "F -1.349 -2.886 -2.452", "F 1.303 2.800 -0.871", "N 2.333 0.339 -1.203", "O 0.929 -2.370 2.176", "O 2.382 -0.091 1.570", "O 1.132 2.449 1.690", "H -0.575 2.333 1.687", "H -3.543 0.185 -0.543", "H -0.052 2.295 -1.084", "H -1.497 -0.871 1.106", "H -0.180 -3.619 -0.618", "H 2.421 0.031 -0.204", "H -0.499 0.285 -2.055", "H -0.070 -0.350 0.538", "H -3.394 -2.030 -1.703", "H 2.018 1.343 -1.187", "H 3.228 0.242 -1.690", "H 1.612 -0.225 -1.677", "H 0.445 -2.547 1.337", "H 0.237 -2.264 2.847", "H 1.812 -0.843 1.857", "H 1.889 0.735 1.766", "H 1.305 2.689 0.735", "H 1.520 3.157 2.226"], "saddle 3": ["O -2.835 -0.791 3.124", "Si -1.757 -0.683 1.890", "O -1.709 0.828 1.273", "O -2.114 -1.809 0.771", "N -0.182 -0.960 2.583", "Si 1.717 -0.342 1.252", "O 1.177 -1.570 0.321", "O 1.017 1.135 1.158", "O 2.457 -0.781 2.660", "F -2.070 1.303 -1.159", "F 3.095 0.088 0.403", "N 0.154 2.727 -1.458", "O 2.317 1.060 -2.191", "O 0.989 -1.343 -2.380", "O -1.648 -1.130 -1.828", "H -3.774 -0.648 2.931", "H 0.041 1.181 1.267", "H -1.908 -1.641 -0.185", "H -0.031 -0.462 3.465", "H 1.263 -1.506 -0.662", "H 0.373 3.148 -0.550", "H 3.425 -0.724 2.642", "H -1.912 1.019 0.294", "H 0.008 -1.946 2.774", "H 0.023 3.473 -2.148", "H 0.956 2.115 -1.747", "H -0.734 2.157 -1.371", "H 2.772 0.890 -1.347", "H 1.862 0.206 -2.380", "H -0.001 -1.307 -2.313", "H 1.200 -2.081 -2.973", "H -2.325 -1.450 -2.443", "H -1.846 -0.157 -1.673"], "the products' complex": ["O -3.287 -0.240 3.077", "Si -1.965 -0.571 2.157", "O -1.279 0.778 1.532", "O -2.400 -1.619 0.984", "N -0.761 -1.276 3.176", "Si 2.209 -0.442 1.054", "O 2.815 -0.661 -0.430", "O 1.372 0.948 1.214", "O 1.367 -1.727 1.554", "F -1.804 1.501 -0.806", "F 3.529 -0.254 1.966", "N 0.658 2.451 -1.204", "O 1.623 1.192 -3.568", "O 1.075 -1.228 -2.375", "O -1.467 -0.955 -1.487", "H -4.086 0.090 2.637", "H 0.394 0.900 1.394", "H -2.028 -1.488 0.074", "H -0.418 -0.675 3.930", "H 2.181 -0.901 -1.161", "H 1.156 2.073 -0.381", "H 0.599 -1.594 2.202", "H -1.552 1.108 0.607", "H -1.015 -2.175 3.591", "H 0.731 3.472 -1.214", "H 1.069 2.057 -2.079", "H -0.351 2.155 -1.118", "H 2.579 1.266 -3.706", "H 1.480 0.270 -3.246", "H 0.132 -1.175 -2.063", "H 1.169 -2.090 -2.808", "H -2.104 -1.217 -2.170", "H -1.621 0.025 -1.332"], "saddle 4": ["O -2.575 1.513 1.296", "Si -0.959 1.665 1.306", "O -0.360 2.202 -0.085", "O -0.522 2.483 2.624", "N -0.338 -0.058 1.514", "Si -0.717 -1.332 0.223", "O -0.613 -2.661 1.167", "O -2.194 -0.807 -0.197", "O 0.514 -1.025 -0.790", "F -1.200 -3.250 -1.295", "F 2.024 2.957 -0.076", "N 2.917 0.501 -0.414", "O 0.720 -2.669 -2.864", "O -3.497 -2.345 -1.928", "O 1.880 3.572 2.444", "H -2.891 0.773 0.739", "H 0.604 2.533 -0.131", "H 0.375 2.940 2.628", "H -0.690 -0.407 2.417", "H -0.787 -3.466 0.643", "H 3.436 0.175 0.409", "H 0.652 -1.573 -1.616", "H 0.684 -0.026 1.646", "H -2.760 -1.300 -0.857", "H 2.624 1.513 -0.278", "H 3.518 0.414 -1.240", "H 2.067 -0.086 -0.539", "H -0.084 -3.047 -2.406", "H 0.396 -2.296 -3.697", "H -2.637 -2.846 -1.838", "H -3.503 -1.995 -2.832", "H 2.032 3.413 1.471", "H 1.883 4.535 2.554"]}, "run_times": ["search by a learned potential (OrbMol-v2) plus a model of solvation (33 atoms): 1,130 s on 32 vCPUs (AMD EPYC).", "convergence of saddles, with the descents to their ends, by B3LYP-D4 in C-PCM water, in PySCF, 6 runs (33 atoms): 750 to 1,475 s each on 16 vCPUs (AMD EPYC, Intel Xeon).", "relaxation of the lowest candidates by B3LYP-D4 in C-PCM water, in PySCF, 4 runs (33 atoms): 598 to 688 s each on 16 vCPUs (AMD EPYC, Intel Xeon).", "vibrations by B3LYP-D4 in C-PCM water, in PySCF, 8 runs (33 atoms): 1,054 to 1,748 s each on 32 vCPUs (AMD EPYC).", "def2-TZVPD single points in PySCF, in four functionals in SMD water, and in ωB97M-V also in C-PCM and a vacuum, 9 runs (33 atoms): 829 to 1,694 s each on 8 vCPUs (AMD EPYC, Intel Xeon).", "search by a learned potential (OrbMol-v2) plus a model of solvation, 2 runs (16 to 17 atoms): 177 to 483 s each on 16 vCPUs (AMD EPYC).", "relaxation of the lowest candidates by B3LYP-D4 in C-PCM water, in PySCF (16 atoms): 183 s on 8 vCPUs (AMD EPYC).", "vibrations by B3LYP-D4 in C-PCM water, in PySCF, 2 runs (16 to 17 atoms): 161 to 183 s each on 16 vCPUs (AMD EPYC).", "relaxation of the lowest candidates by B3LYP-D4 in C-PCM water, in PySCF, 4 runs (2 to 17 atoms): 12 to 150 s each on 4 vCPUs (AMD EPYC).", "search by a learned potential (OrbMol-v2) plus a model of solvation, 3 runs (2 to 10 atoms): 11 to 237 s each on 4 vCPUs (AMD EPYC).", "vibrations by B3LYP-D4 in C-PCM water, in PySCF, 3 runs (2 to 10 atoms): 7 to 106 s each on 4 vCPUs (AMD EPYC).", "def2-TZVPD single points in PySCF, in four functionals in SMD water, and in ωB97M-V also in C-PCM and a vacuum, 5 runs (2 to 17 atoms): 11 to 315 s each on 4 vCPUs (AMD EPYC)."]}